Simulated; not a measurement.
{"formula": "ZrCoRhGa", "space_group": "F-43m", "property": "magnetocrystalline anisotropy and orbital moments", "method": {"name": "r²SCAN with spin–orbit coupling, in the projected form, by second variation, summed by tetrahedra", "program": "dft", "known_error": "On 20 ferromagnetic metals in our tests, given their measured structures and orders, it had the measured easy direction for 16 and the anisotropy constant within a factor of two for 10, but another order can reverse its sign. r²SCAN has no unique form for spins that can tilt. On 60 random magnets with small cells, in the DFT code but with smearing, older PAW data and coarser k-meshes, the spin–orbit part in its multicollinear form, which we trust less, differed from the projected form's by a median of 21%, and had the other sign for 6. In the projected form, second variation came within 10% of self-consistent runs for 56 of the 58 of those that had both."}, "notes": ["The anisotropy is for 0 K, and includes the dipolar energy. We haven't tested the orbital moments against measurements.", "The remaining notes are on the crystal's structure and ground state.", "r²SCAN puts the magnetic metals Cr, Fe and Co too low in energy beside many of their compounds, so one that has been made can seem unstable, most of all where that element is among its competing phases.", "r²SCAN can give a metal moments that are too large, or that the real one lacks, and can choose the wrong order."], "structure": {"cell": {"a": 6.198}, "sites": [["Zr", "4a", 0, 0, 0], ["Co", "4c", 0.25, 0.25, 0.25], ["Rh", "4d", 0.75, 0.75, 0.75], ["Ga", "4b", 0.5, 0.5, 0.5]], "relaxed_in": "r²SCAN", "starting_structure": "a calculated one from the Open Quantum Materials Database"}, "values": {"anisotropy_constant_MJ_per_m3": -0.8, "anisotropy_energy_meV_per_magnetic_atom": -0.3, "easy_plane_at_right_angles_to": "c", "direction_is_clear_of_the_k_point_error": true, "orbital_moments_μB": {"spins along c": {"Co": 0.049, "Rh": 0.015}, "spins along a": {"Co": 0.048, "Rh": 0.006}}}, "ground_state": {"method": "r²SCAN", "program": "dft", "energy_above_hull_meV_per_atom": 10, "magnetic_order": "antiferromagnetic"}, "notes_on_the_results": {"notes": ["In the calculated order, spins are opposed in 2/3 of the Co–Co pairs at 4.38 Å and in none at 6.20 Å. The real crystal's pattern can be another.", "Spin–orbit coupling is added to the collinear state by second variation. In r²SCAN the spin moments within atomic spheres are Co ±1.48, Rh ±0.13 μB.", "The spins lie in the plane at right angles to c. Along c they cost 0.299 meV per magnetic atom more, so K = −0.80 MJ/m³, to within about 0.03 from the k-points and how they are summed. The order has less symmetry than the crystal, and this is for the domain whose spins are reversed by the shortest step along [011] and kept by that along [110].", "In meV per magnetic atom, the energy along a less that along c is made of −0.286 from spin–orbit coupling in second variation with smearing, −0.005 from removing the smearing and −0.007 from the dipolar fields between the atoms (without a sample's shape). Half the change in each element's spin–orbit energy is Zr −0.040, Co −0.110, Rh −0.156, Ga +0.027. That splits what two elements cause together equally between them, and would add up to the first part if second order were exact.", "Orbital moments are means over a site's atoms, projected on orthogonalised (Löwdin) atomic orbitals, in second variation, and positive where parallel to the atom's spin.", "The dipolar part is summed over the spin density of the run without spin–orbit coupling. It leaves out each atom's field on itself, taking an atom to be all the points that lie nearest to it.", "In its projected form, r²SCAN sees the spin density only along the direction that is being tested, so a tilt of the spins away from that direction has no exchange field.", "The finest k-mesh has 3,456 points. The directions' energies are summed on it by tetrahedra, which have no smearing but converge more slowly with the k-mesh. The density, the spin and orbital moments and the elements' shares have a Gaussian smearing of 0.1 eV. The PAW data and the cutoff, of 561 eV, are the defaults of the DFT code."]}, "run_times": {"this_property": ["r²SCAN single point (8 atoms, 432 k-points, spin-polarised): 62 s on 4 vCPUs (Intel Xeon).", "NumPy and SciPy, dipolar sum over the spin density: 7 s on 4 vCPUs (Intel Xeon).", "r²SCAN single point with force-theorem magnetic anisotropy, continued from the converged state (8 atoms, 432 k-points, 3,456-point k-mesh for the non-self-consistent bands, spin-polarised): 10 min on 4 vCPUs (Intel Xeon).", "Together these used 45 vCPU-minutes."]}}